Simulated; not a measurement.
{"formula": "DyAsO4", "space_group": "I4_1/amd", "property": "band gap under pressure", "method": {"name": "r²SCAN, from cells of slightly less and more volume with the shape and atoms relaxed, at 0 K", "program": "our DFT code", "known_error": "In our tests of r²SCAN on nine mostly stiff crystals without moments, the gap's dE/d ln V was on average 1.0 eV from the measured one and its dE/dP 7 meV per GPa, though a soft crystal's error per GPa can be many times that; none of those tests used our PAW files with 4f in the core."}, "notes": ["With 4f held in the core, the band edges are those of the other electrons, and the real crystal may have a 4f level between them.", "The remaining notes are on the crystal's structure and ground state.", "Dy is calculated as trivalent, with its 4f electrons held in the core, so their moment and levels are left out. Its PAW file is pslibrary's, regenerated with an added f projector that was set by agreement with VASP.", "The gap in r²SCAN is usually too narrow, but the 4f levels that are left out, above all Pr's and Tb's, can really lie inside a wide gap, and make the real one narrower still."], "structure": {"origin_choice": 2, "cell": {"a": 7.058, "c": 6.285}, "sites": [["Dy", "4a", 0, 0.75, 0.125], ["As", "4b", 0, 0.25, 0.375], ["O", "16h", 0, 0.0684, 0.2005]], "relaxed_in": "r²SCAN", "starting_structure": "a measured one from the Crystallography Open Database"}, "values": {"gap_slope_with_pressure_meV_per_GPa": 41.1, "gap_slope_with_log_volume_eV": -5.88, "least_direct_gap_slope_with_log_volume_eV": -5.88, "hydrostatic_bulk_modulus_GPa": 143}, "ground_state": {"method": "r²SCAN", "program": "our DFT code", "energy_above_hull_meV_per_atom": 0, "band_gap_eV": 4.83, "magnetic_order_without_4f_moments": "none"}, "notes_on_the_results": {"notes": ["With 2% less and more volume (steps of 0.02 in ln V), and the shape and atoms relaxed, the pressure changes by +3.03 and −2.70 GPa, which is a bulk modulus of 143 GPa. Each 1% of volume changes a by 0.41% and c by 0.19%.", "The r²SCAN gap changes by +119 meV when squeezed and by −116 meV when stretched, so dE/d ln V is −5.88 eV and dE/dP is 41.1 meV per GPa.", "The gap stays direct, so the least direct gap has nearly the same slope."]}, "run_times": {"this_property": ["Our DFT code, r²SCAN relaxation in a fixed cell, 5 runs (12 atoms, 256 k-points): from 6 s (3 steps) to 8 s (1 step) on 16 vCPUs (AMD EPYC), summing to 34 s.", "Our DFT code, r²SCAN single point with band energies, 3 runs (12 atoms, 4×4×4 k-mesh, bands at 38 k-points): 9 to 10 s each on 4 vCPUs (AMD EPYC), summing to 28 s.", "Together these used 11 vCPU-minutes."]}}